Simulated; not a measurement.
{"formula": "Zr2Ni4AlSi3", "space_group": "P-4m2", "property": "plasma frequency and Fermi velocity", "method": {"name": "r²SCAN", "program": "The DFT code and BoltzTraP2 26.3.1", "known_error": "In our tests on 28 metals, its plasma frequencies missed the measured ones by 13% in the median and were mostly too high, most of all in the magnets Fe and FeSn, at 1.7 and 2.6 times the measured."}, "notes": ["BoltzTraP2 interpolated the bands from 147 irreducible k-points. The sums over the Fermi surface are at 300 K, without spin–orbit coupling. The plasma frequency is Drude's, unscreened. All electrons are taken to have one mean free path λ, which isn't calculated. Correlations that make electrons heavier are left out."], "structure": {"cell": {"a": 3.816, "c": 9.457}, "sites": [["Zr", "2g", 0, 0.5, 0.2448], ["Ni", "1a", 0, 0, 0], ["Ni", "1b", 0.5, 0.5, 0], ["Ni", "2g", 0, 0.5, 0.636], ["Al", "1c", 0.5, 0.5, 0.5], ["Si", "1d", 0, 0, 0.5], ["Si", "2g", 0, 0.5, 0.8676]], "relaxed_in": "r²SCAN", "starting_structure": "a calculated one from the Alexandria database"}, "values": {"plasma_frequency_eV": 4.37, "rms_fermi_velocity_1e5_m_per_s": 4.89, "resistivity_times_mean_free_path_1e-16_ohm_m2": 13.3, "lowest_plasma_frequency_eV": 3.85, "highest_plasma_frequency_eV": 4.61, "resistivity_times_mean_free_path_along_best_axis_1e-16_ohm_m2": 11.6, "resistivity_times_mean_free_path_along_worst_axis_1e-16_ohm_m2": 18.5}, "ground_state": {"method": "r²SCAN", "program": "dft", "energy_above_hull_meV_per_atom": 37, "magnetic_order": "none"}, "notes_on_the_results": {"notes": ["The plasma frequency is 4.61 eV in the ab plane and 3.85 along c, with a root mean square of 4.37. On their own k-mesh, these sums have 0.42 states per eV and atom at the Fermi level.", "The resistivity times λ is 11.6 × 10⁻¹⁶ Ω m² in the ab plane and 18.5 along c, with a harmonic mean of 13.3."]}, "run_times": {"this_property": ["r²SCAN single point with band energies (10 atoms, 300 k-points, bands at 72 k-points): 23 s on 4 vCPUs (AMD EPYC).", "r²SCAN single point with band energies, 2 runs (10 atoms, 300 k-points): 13 s (bands at 147 k-points) and 20 s (bands at 320 k-points) on 16 vCPUs (AMD EPYC).", "BoltzTraP2, band interpolation and Boltzmann transport, 2 runs (10 atoms, 6 bands): 4 s (72 irreducible k-points) and 4 s (147 irreducible k-points) on 4 vCPUs (Intel Xeon).", "Together these used 11 vCPU-minutes."]}}